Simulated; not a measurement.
{"formula": "CsGeI3", "space_group": "R3m", "property": "the gap in a hybrid made for molecules, with unscreened exchange at long range", "method": {"name": "a long-range corrected hybrid, starting from the crystal as relaxed in r²SCAN+rVV10", "program": "dft", "settings": {"hybrid": "LC-wPBE"}, "run_in": "LC-ωPBE", "as_run": ["The DFT code calculated the crystal as relaxed in r²SCAN+rVV10, with no atom moved, in LC-ωPBE, which has no exact exchange at short range and 100% at long range, on PBE."], "in_general": "CAM-B3LYP (Yanai et al., 2004) and LC-ωPBE (Vydrov and Scuseria, 2006) lack a crystal's screening. Spin–orbit coupling and zero-point motion are left out. Allowing for those, in our tests CAM-B3LYP's gaps were 1 to 3 eV too wide in semiconductors and main-group oxides, and LC-ωPBE's 4 to 5, reaching 5 and 7 with partly filled d shells. CAM-B3LYP was within about 1 eV in alkali halides and alkaline-earth fluorides. The DFT code gives the levels and the moments. Our own scripts find the band edges, taking levels between the k-mesh's points from a like hybrid of shorter range.", "caveats": ["Spin–orbit coupling, which is left out, may narrow this gap. In our tests on 207 iodides, pooled over methods from PBE and r²SCAN to hybrids and G₀W₀, it took 0.2 eV off the gap in the median, and up to 0.5."]}, "notes": ["The DFT code calculated the crystal as relaxed in r²SCAN+rVV10, with no atom moved, in LC-ωPBE, which has no exact exchange at short range and 100% at long range, on PBE."], "values": {"band_gap_by_LC-ωPBE_in_eV": 4.85}, "structure": {"cell": {"a": 8.322, "c": 10.51}, "sites": [["Cs", "3a", 0, 0, 0], ["Ge", "3a", 0, 0, 0.4682], ["I", "9b", 0.1657, 0.8343, 0.3367]], "relaxed_in": "r²SCAN+rVV10", "starting_structure": "a measured one from the Crystallography Open Database"}, "notes_on_the_results": {"notes": ["Band gap (LC-ωPBE): 4.85 eV, direct, at the zone-boundary point k = (0, 0, 1.5). Spin–orbit coupling, which is left out, may narrow this gap. In our tests on 207 iodides, pooled over methods from PBE and r²SCAN to hybrids and G₀W₀, it took 0.2 eV off the gap in the median, and up to 0.5. r²SCAN+rVV10's own gap is 0.83 eV, and direct. Here k is in the reciprocal axes of the conventional cell."]}, "run_times": {"this_calculation": ["LC-ωPBE single point (5 atoms, 80 k-points): 1.9 min on 16 vCPUs (AMD EPYC).", "The DFT code, double-range-separated hybrid single point with band energies (5 atoms, 80 k-points, bands at 1 k-point): 39 s on 16 vCPUs (AMD EPYC).", "Together these used 40 vCPU-minutes."]}}